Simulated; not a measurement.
{"formula": "Hf6Co7Al16", "space_group": "Fm-3m", "property": "phonon-limited electrical resistivity", "method": {"name": "An attempt at harmonic phonons and their coupling to the electrons by linear response in r²SCAN, without spin–orbit coupling", "program": "dft", "known_error": "In our tests, several metals that have been made had an imaginary phonon in PBEsol, and of the 48 that didn't, three had one in r²SCAN."}, "notes": ["The run wasn't on the structure given, but on the one to which it relaxes again in r²SCAN without moments.", "The remaining notes are on the crystal's structure and ground state.", "r²SCAN can give a metal moments that are too large, or that the real one lacks, and can choose the wrong order."], "values": {"resistivity_300K_microohm_cm": null}, "structure": {"cell": {"a": 11.923}, "sites": [["Hf", "24e", 0.3039, 0, 0], ["Co", "4a", 0, 0, 0], ["Co", "24d", 0, 0.25, 0.25], ["Al", "32f", 0.1183, 0.1183, 0.1183], ["Al", "32f", 0.3337, 0.3337, 0.3337]], "relaxed_in": "r²SCAN", "starting_structure": "a calculated one from the Materials Project"}, "ground_state": {"method": "r²SCAN", "program": "dft", "energy_above_hull_meV_per_atom": 0, "magnetic_order": "ferrimagnetic"}, "notes_on_the_results": {"notes": ["No value is given. The ground state has moments, which a run in PBEsol didn't keep, and this calculation is of the crystal without them.", "In r²SCAN it has an imaginary harmonic phonon, of 6.8i meV at q = (1, 0, 0) in the reciprocal axes of the cell that is given. The crystal may distort, or be held by its atoms' own motion, or the functional may be wrong. In that phonon, Hf has 47% of the atoms' mean square displacement, Al 27% and Co 26%. Of the mean square motion between Hf and its nearest neighbours (Al and Co), 23% is along the bonds and the rest across them."]}, "run_times": {"this_property": ["r²SCAN single point (29 atoms, 3×3×3 k-mesh): 18 s on 4 vCPUs (Intel Xeon).", "r²SCAN single point (29 atoms, 6×6×6 k-mesh): 10 s on 16 vCPUs (Intel Xeon).", "r²SCAN relaxation (29 atoms, 5×5×5 k-mesh, 5 steps): 14 s on 16 vCPUs (Intel Xeon).", "r²SCAN DFPT electron–phonon coupling with its ground state, Boltzmann resistivity and Eliashberg equations, stopped early after an imaginary phonon (29 atoms, 108 k-points, 4-point q-mesh): 9.5 min on 60 vCPUs (Intel Xeon).", "Together these used 9.7 vCPU-hours."]}}